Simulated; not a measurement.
{"formula": "AgIn3As2S2", "space_group": "P-4m2", "property": "dielectric response", "method": {"name": "r²SCAN perturbation theory for the field, and r²SCAN+rVV10 finite displacements for the vibrations, at 0 K", "program": "dft", "known_error": "In our tests against measurements, in r²SCAN, electronic permittivities were typically 5% off (81 crystals)."}, "notes": ["The remaining notes are on the crystal's structure and ground state.", "r²SCAN+rVV10 puts Cu's and Ag's filled d levels too high, so such a compound's gap is typically 0.6 to 1.1 eV too narrow, and can close."], "caution": "Some of these results are doubtful; see the notes after them.", "structure": {"cell": {"a": 4.205, "c": 11.831}, "sites": [["Ag", "1a", 0, 0, 0], ["In", "1d", 0, 0, 0.5], ["In", "2f", 0.5, 0.5, 0.2386], ["As", "2g", 0, 0.5, 0.3689], ["S", "2g", 0, 0.5, 0.8788]], "relaxed_in": "r²SCAN+rVV10", "starting_structure": "a calculated one, made by putting other elements into a structure from the Materials Project or the Crystallography Open Database and relaxing it with the learned potential PET-OMat"}, "values": {"static_permittivity": null, "electronic_permittivity": null, "ionic_permittivity": null, "refractive_index": null, "principal_refractive_indices": null, "birefringence": null, "reflectance_below_the_gap": null, "electronic_polarisability_Å3_per_formula_unit": null, "static_permittivity_tensor": null, "electronic_permittivity_tensor": null, "born_charges_e": null, "infrared_active_frequencies_cm-1": null, "permittivity_that_each_adds": null, "other_optical_frequencies_cm-1": null, "highest_polar_longitudinal_frequency_cm-1": null}, "ground_state": {"method": "r²SCAN+rVV10", "program": "dft", "energy_above_hull_meV_per_atom": 42, "magnetic_order": "none"}, "notes_on_the_results": {"notes": ["The numbers that follow are only as calculated, and are too unsure to count as results. In r²SCAN+rVV10 the least direct gap is only 0.18 eV, under our limit of 0.3 eV, below which the response to a field may not be converged.", "Electronic permittivity ε∞, with the ions held: 10.92 in the plane of a and b and 9.38 along c, with a mean of 10.41. Well below the gap and above the vibrations, the mean gives a refractive index of 3.227, and the birefringence is 0.242, with the lower index for a field along c. The least direct gap is only 0.18 eV in r²SCAN, whose gaps are usually too narrow, so the electronic permittivity and the figures that follow from it may be too large. In our tests r²SCAN's ε∞ was 7% above measurement in GaAs, but 29% in Cu₂O, whose band edge has d states.", "Born charges in e, as means over directions: Ag +1.36 (principal values +1.25, +1.25 and +1.59), In1 +2.23 (principal values +1.89, +2.40 and +2.40), In2 +2.79 (principal values +2.44, +2.96 and +2.98), As −2.18 (principal values −2.43, −2.14 and −1.96), S −2.41 (principal values −3.32, −2.22 and −1.70).", "Static permittivity, with the ions free and the cell held: 14.9 in the plane of a and b and 12.0 along c, with a mean of 13.9. Of the 3.53 that the ions add to the mean permittivity, 1.02 comes from the vibration at 204 cm⁻¹ (kinetic energy 83% S and 13% Ag), 0.53 from that at 276 cm⁻¹ (82% S and 16% In) and 0.46 from that at 223 cm⁻¹ (66% As and 33% In). The lowest vibration that adds 0.1 or more is at 43 cm⁻¹ (68% In and 29% As), and adds 0.23. The polar vibrations' mean frequency, weighted by what each adds and taken over inverse squares, is 127 cm⁻¹.", "Optical vibrations at Γ, without the longitudinal shift, in cm⁻¹: 32* (×2), 43* (×2), 52* (×2), 84*, 101, 149*, 204* (×2), 219* (×2), 219, 223* (×2), 231*, 259*, 276* (×2), 292. Those marked * are infrared-active. The lowest optical vibration's kinetic energy is 68% Ag, 17% In and 11% S, and the highest one's 81% S and 18% In. With the field that a long polar wave brings, the polar vibrations reach 290 cm⁻¹ at most, so the highest frequency is still the 292 of one that isn't polar."]}, "run_times": {"this_property": ["r²SCAN+rVV10 finite-difference Γ-point phonons with their ground state (8 atoms, 196 k-points): 96 s on 16 vCPUs (AMD EPYC).", "r²SCAN DFPT permittivity and Born charges with their ground state (8 atoms, 196 k-points, 2,166-point k-mesh for the density and further k-points of its own for the field's response): 88 s on 16 vCPUs (AMD EPYC).", "Together these used 49 vCPU-minutes."]}}